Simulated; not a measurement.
{"reaction": "SiMe3Cl + NH3 → SiMe2Cl(NH2) + CH4", "what": "Exchange of Me in chlorotrimethylsilane with NH3, in the gas", "ligands": {"Me": "methyl", "NH2": "amido"}, "about": "Each species is calculated as one uncharged molecule in vacuum, in its lowest form found, whatever its form in a real solid, liquid or vapour. Molecules are chosen to fill series, and some have never been made.", "series": ["Exchange of Me in SiMe3Z with NH3, in the gas", "Exchange of Me in SiMe3Cl with a co-reactant, in the gas"], "method": {"program": "Our DFT code, in Gaussian basis sets, with all electrons and scalar relativity (X2C).", "structures": "Shapes, conformers and spins were searched with the learned potential OrbMol-v2. The lowest few of each spin were then relaxed in PBE0-D3(BJ), which also gave the harmonic vibrations. That used x2c-TZVPPall on C and H, and the energies' basis on other atoms.", "energies": "Single points on those structures, each with a search for lower electronic states, in x2c-TZVPPall (quadruple zeta from K on) with added diffuse functions, and with no counterpoise correction. Open shells are unrestricted, and so is a singlet where that lowers it. Each species has the spin that is lowest in ωB97M-V, which is the main method. ωB97M(2) is a double hybrid.", "CCSD(T)": "On restricted Hartree–Fock orbitals, in x2c-TZVPPall, plus MP2's change on going to x2c-QZVPPall with added diffuse functions. Hf to Hg instead have cc-pwCVTZ-PP and cc-pwCVQZ-PP, with core potentials. The valence is correlated, with any shells just under it, and the rest is frozen. It isn't extrapolated to a complete basis.", "ωB97M-V in PySCF": "A repeat in a second code, PySCF, on the same structures, in def2-TZVPPD, which has core potentials beyond Kr and otherwise no relativity.", "thermal_terms": "An ideal gas at 1 bar, of rigid rotors with PBE0-D3(BJ)'s unscaled harmonic vibrations. The entropy of modes under about 100 cm⁻¹ is damped by Grimme's formula. Only one conformer counts, so entropies and free energies of floppy molecules are rough. All the methods share these terms, and the spin–orbit shift.", "charges_and_bond_orders": "Intrinsic charges and spin populations come from our DFT code's own form of intrinsic atomic orbitals, and bond orders are Wiberg–Mayer indices in similar orbitals.", "spin_orbit_coupling": "Only degenerate radicals' first-order lowering is counted, from their PBE0 orbitals, or for a free atom from our DFT code's built-in PBE atom."}, "check_against_measurements": "On 30 measured exchange enthalpies (nearly all the mean, per ligand, of replacing all of a centre's halides, methyls or hydrides with HF or water), ωB97M-V is off by a mean of 5 kJ/mol (11%), and passes the marks that were set beforehand. Its changes between like molecules are 19% off, and 58 of the 58 clear ones have the right sign. The other methods' mean errors are PBE0-D3(BJ) 15% on 32, r²SCAN-D4 10% on 32, ωB97M(2) 9.7%, CCSD(T) 7.6%. Cases that the two ωB97M functionals were probably fitted to don't count for those.", "check_of_the_search": "Of 139 random reactions that were searched again, with 2.5 times the effort and other random starts, 0 of 263 species and 2 of 32 saddles came out over 4 kJ/mol lower. The largest fall in a barrier was 41 kJ/mol (13%). The reaction enthalpies moved by a mean of 0.1 kJ/mol (0.04%). That leaves out 1 whose repeat hadn't ended.", "products_less_reactants": {"enthalpy_at_298_K_kJ_per_mol": {"ωB97M-V": -62.7, "PBE0-D3(BJ)": -58.9, "r²SCAN-D4": -64.1, "ωB97M(2)": -63.1, "CCSD(T)": -63.4, "ωB97M-V in PySCF": -63.3}, "agreement": "The 6 values agree on its sign. They span 5 kJ/mol, or 8% of ωB97M-V's.", "its_parts_kJ_per_mol": {"ωB97M-V electronic energy": -62.2, "spin–orbit shift": 0.0, "PBE0-D3(BJ) zero-point energy": -0.2, "heating to 298 K": -0.4}, "PBE0-D3(BJ)_entropy_at_298_K_J_per_mol_K": -1, "ωB97M-V_Gibbs_energy_at_1_bar_kJ_per_mol": {"298 K": -62, "500 K": -62, "700 K": -62}, "D3(BJ)_dispersion's_part_of_PBE0's_value_kJ_per_mol": 1.3}, "barrier": {"path": "One step, in the reactant's spin, in which one molecule of the co-reactant binds to the centre, and passes a hydrogen to the leaving ligand's donor atom. No other mechanism was searched, and one may be faster. Any complex of the two reactants isn't calculated here. Where a Lewis acid meets a base such as NH3 or H2O, the barrier from their complex can be higher by 100 kJ/mol or more.", "search": "It's the lowest found in 16 tries with the learned potential OrbMol-v2, refined in PBE0-D3(BJ). Only the potential's own saddle, which lies close by, was followed downhill to both sides.", "check_against_measurements": "This kind of step is unchecked, as the check had no such case. A check on 9 measured activation energies (of β-hydride elimination from alkyls of B, Al and Ga, and of the decay of SiH4, Si2H6 and GeH4) missed its marks, as only 5 gave a saddle in PBE0. With ωB97M-V added for such saddles, 9 of the same cases give one, and ωB97M-V is off by a mean of 10 kJ/mol (6.3%), and most on Si2H6, whose saddle lies under its products. Its changes between like molecules are 83% off, and too few are clear for a verdict.", "from_the_separate_reactants_to_the_saddle_without_tunnelling": {"enthalpy_at_298_K_kJ_per_mol": {"ωB97M-V": 225.4, "PBE0-D3(BJ)": 212.5, "r²SCAN-D4": 210.5, "ωB97M(2)": 233.2, "CCSD(T)": 233.5, "ωB97M-V in PySCF": 224.6}, "agreement": "The 6 values agree on its sign. They span 23 kJ/mol, or 10% of ωB97M-V's.", "its_parts_kJ_per_mol": {"ωB97M-V electronic energy": 234.6, "spin–orbit shift": 0.0, "PBE0-D3(BJ) zero-point energy": -4.9, "heating to 298 K": -4.3}, "PBE0-D3(BJ)_entropy_at_298_K_J_per_mol_K": -145, "ωB97M-V_Gibbs_energy_at_1_bar_kJ_per_mol": {"298 K": 269, "500 K": 299, "700 K": 330}, "D3(BJ)_dispersion's_part_of_PBE0's_value_kJ_per_mol": -11.5}, "saddle_in_PBE0-D3(BJ)": {"imaginary_wavenumber_cm⁻¹": 1196, "breaking": [{"bond": "N–H", "length_Å": 1.394, "order": 0.32}, {"bond": "Si–C", "length_Å": 2.255, "order": 0.36}], "forming": [{"bond": "C–H", "length_Å": 1.296, "order": 0.45}, {"bond": "Si–N", "length_Å": 1.911, "order": 0.52}], "moving_hydrogen's_intrinsic_charge_e": 0.28, "centre's_intrinsic_charge_e": 1.3, "atoms_Å": "Si 0.000 0.000 0.000; C 1.674 -0.605 0.570; H 2.192 0.186 1.116; H 1.593 -1.496 1.188; H 2.284 -0.860 -0.302; C -1.279 0.822 1.086; H -0.825 1.646 1.641; H -2.072 1.242 0.460; H -1.741 0.117 1.773; C -0.485 -0.218 -2.192; H -1.551 -0.390 -2.072; H -0.347 0.392 -3.098; H 0.034 -1.160 -2.348; Cl -0.952 -1.993 0.070; N 0.676 1.646 -0.695; H 0.103 0.795 -1.639; H 0.203 2.503 -0.445; H 1.675 1.795 -0.690"}}, "rates": {"method": "Transition-state theory for this one path, with no tunnelling or recrossing, for a free precursor molecule in 100 Pa of the co-reactant. It's capped where the step or its reverse would outrun the collisions of hard spheres 5 Å across. Where the two bind by over about 90 kJ/mol, most of the precursor can be held as their complex, and reacts more slowly than this. It's the forward rate alone, in the high-pressure limit, so a small molecule at a reactor's pressure can be far slower, and a surface far faster. The rates aren't checked against measurements, and an error of 10 kJ/mol changes one 8-fold at 300 °C. The methods share their entropies, whose error can be tenfold too, and isn't in the spread.", "200 °C": {"log10_of_the_rate_per_s": {"ωB97M-V": -22.6, "PBE0-D3(BJ)": -21.2, "r²SCAN-D4": -21.0, "ωB97M(2)": -23.5, "CCSD(T)": -23.5}, "spread_across_methods_in_powers_of_ten": 2.5, "in_ωB97M-V": {"set_by": "the saddle", "ΔH_kJ_per_mol": 226, "log10_of_the_prefactor_of_exp(−ΔH/RT)_per_s": 2.4}}, "300 °C": {"log10_of_the_rate_per_s": {"ωB97M-V": -18.2, "PBE0-D3(BJ)": -17.0, "r²SCAN-D4": -16.9, "ωB97M(2)": -18.9, "CCSD(T)": -19.0}, "spread_across_methods_in_powers_of_ten": 2.1, "in_ωB97M-V": {"set_by": "the saddle", "ΔH_kJ_per_mol": 227, "log10_of_the_prefactor_of_exp(−ΔH/RT)_per_s": 2.5}}, "400 °C": {"log10_of_the_rate_per_s": {"ωB97M-V": -15.1, "PBE0-D3(BJ)": -14.1, "r²SCAN-D4": -14.0, "ωB97M(2)": -15.7, "CCSD(T)": -15.7}, "spread_across_methods_in_powers_of_ten": 1.8, "in_ωB97M-V": {"set_by": "the saddle", "ΔH_kJ_per_mol": 228, "log10_of_the_prefactor_of_exp(−ΔH/RT)_per_s": 2.6}}}, "species": [{"species": "SiMe3Cl", "name": "chlorotrimethylsilane", "formula": "C3H9ClSi", "spin": "singlet", "starts_relaxed": {"by the learned potential": 16, "by DFT, until clearly higher": 1}, "in_PBE0-D3(BJ)": {"bonds_to_the_centre": [{"ligand": "Me", "count": 3, "distances_Å": {"Si–C": 1.862}, "bond_order": 0.89, "relaxed_force_constant_N_per_m": 295, "ligand's_intrinsic_charge_e": -0.28}, {"ligand": "Cl", "count": 1, "distances_Å": {"Si–Cl": 2.082}, "bond_order": 0.85, "relaxed_force_constant_N_per_m": 248, "ligand's_intrinsic_charge_e": -0.37}], "angles_degrees": {"C–Si–C": [112], "C–Si–Cl": [107]}, "centre's_charge_e": {"intrinsic": 1.21, "Bader": 2.86}, "dipole_moment_D": 2.26, "highest_filled_level_eV": -8.34, "orbital_gap_eV": 8.03, "zero_point_energy_kJ_per_mol": 295.1, "entropy_at_298_K_J_per_mol_K": 362, "strongest_harmonic_infrared_bands_[cm⁻¹,km/mol]": [[482, 52], [641, 30], [770, 38], [866, 319], [1277, 99]], "atoms_Å": "Si 0.000 0.000 0.000; C 1.773 -0.125 0.554; H 2.286 0.829 0.408; H 1.833 -0.386 1.612; H 2.305 -0.889 -0.016; C -0.949 1.240 1.014; H -0.528 2.240 0.884; H -1.997 1.269 0.712; H -0.908 0.988 2.075; C -0.125 0.365 -1.821; H -1.167 0.388 -2.143; H 0.324 1.336 -2.047; H 0.395 -0.395 -2.407; Cl -0.879 -1.860 0.319"}}, {"species": "NH3", "name": "ammonia", "formula": "H3N", "smiles": "N", "spin": "singlet"}, {"species": "SiMe2Cl(NH2)", "name": "aminochlorodimethylsilane", "formula": "C2H8ClNSi", "spin": "singlet", "starts_relaxed": {"by the learned potential": 24, "by DFT, until clearly higher": 1}, "in_PBE0-D3(BJ)": {"bonds_to_the_centre": [{"ligand": "Me", "count": 2, "distances_Å": {"Si–C": 1.855}, "bond_order": 0.88, "relaxed_force_constant_N_per_m": 302, "ligand's_intrinsic_charge_e": -0.28}, {"ligand": "Cl", "count": 1, "distances_Å": {"Si–Cl": 2.093}, "bond_order": 0.8, "relaxed_force_constant_N_per_m": 231, "ligand's_intrinsic_charge_e": -0.39}, {"ligand": "NH2", "count": 1, "distances_Å": {"Si–N": 1.711}, "bond_order": 0.92, "relaxed_force_constant_N_per_m": 407, "ligand's_intrinsic_charge_e": -0.35}], "angles_degrees": {"C–Si–C": [115], "C–Si–Cl": [106], "C–Si–N": [109], "Cl–Si–N": [112]}, "centre's_charge_e": {"intrinsic": 1.3, "Bader": 2.95}, "dipole_moment_D": 1.93, "highest_filled_level_eV": -7.7, "orbital_gap_eV": 7.34, "zero_point_energy_kJ_per_mol": 268.1, "entropy_at_298_K_J_per_mol_K": 367, "strongest_harmonic_infrared_bands_[cm⁻¹,km/mol]": [[483, 196], [842, 117], [900, 92], [910, 151], [1280, 73]], "atoms_Å": "Si 0.000 0.000 0.000; C -0.880 -1.389 0.860; H -1.153 -2.169 0.147; H -1.787 -1.026 1.346; H -0.245 -1.832 1.629; C -0.987 0.834 -1.332; H -1.897 1.271 -0.919; H -0.411 1.639 -1.793; H -1.263 0.118 -2.109; Cl 0.347 1.458 1.461; N 1.451 -0.601 -0.680; H 2.054 -1.186 -0.125; H 1.998 -0.010 -1.285"}}, {"species": "CH4", "name": "methane", "formula": "CH4", "smiles": "C", "spin": "singlet"}], "run_times": ["search over shapes, conformers and spins, with the learned potential OrbMol-v2, 4 runs (4 to 14 atoms): 11 to 101 s each on 4 vCPUs (AMD EPYC).", "PBE0-D3(BJ) relaxations and vibrations, in our DFT code, 4 runs (4 to 14 atoms): 7 to 37 s each on 4 vCPUs (AMD EPYC).", "single points in four functionals, with PBE0's charges and bond orders, in our DFT code, 4 runs (4 to 14 atoms): 14 to 53 s each on 4 vCPUs (AMD EPYC).", "CCSD(T) in a triple-zeta basis, and MP2 in a quadruple-zeta one, in our DFT code, 3 runs (13 to 18 atoms): 22 to 95 s each on 16 vCPUs (AMD EPYC).", "CCSD(T) in a triple-zeta basis, and MP2 in a quadruple-zeta one, in our DFT code, 2 runs (4 to 5 atoms): 3 to 5 s each on 4 vCPUs (AMD EPYC).", "search for the saddle point, with the learned potential OrbMol-v2 (18 atoms): 177 s on 4 vCPUs (AMD EPYC).", "PBE0-D3(BJ) saddle search and vibrations, in our DFT code (18 atoms): 38 s on 8 vCPUs (AMD EPYC).", "single points in four functionals, with PBE0's charges and bond orders, in our DFT code (18 atoms): 46 s on 8 vCPUs (AMD EPYC)."]}